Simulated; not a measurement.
{"formula": "CaPtZn2Ge", "space_group": "Imm2", "property": "orbital make-up of the electronic states", "method": {"name": "r²SCAN, with Löwdin's projections of the states", "program": "our DFT code", "known_error": "In our tests on 61 crystals, our DFT code and VASP agreed within 0.05 eV on a centre and 1 point on a share nine times in ten, but another choice of orbitals often changes a share by 10 to 60% of itself, and typically moves a centre by 0.1 eV, or by 0.3 for an early metal's d and 0.7 for a metal's p."}, "notes": ["Our DFT code projects the states on free atoms' orbitals, made orthogonal by Löwdin's method, and our own script averages over energy, so counts and shares are approximate.", "A shell's centre is the mean energy of the middle 80% of its filled states, over all its element's atoms, and its marks are the means around their 10% and 90% points. Its count includes its share of the bonds, so a formally empty shell has one too.", "In our tests against measurement (in arXiv:1505.05245 and arXiv:2007.11150), r²SCAN put the d states of Zn and Cd 1.6 to 3.2 eV too high.", "Energies are from the Fermi level, and states are counted down to −12 eV, or −17 for Zn 3d, Ge 4s and Ge 4p. A shell may have gaps between its marks, so its centre is a mean and needn't be a level. Weight in a distant band can pull a mark far out, and the centre too.", "Densities of states are of both spins, and are converged to about 5%, except beside narrow peaks and in dips. Those at the Fermi level are averaged over about 0.1 eV, so beside a steep edge they take in its tail.", "The rest of the states lies in shells that aren't named, such as most elements' outer s, or in no orbital, as between the atoms. Most metals' empty p shells aren't projected on, so their neighbours' counts and shares take in part of that weight.", "The empty d shell of Ca is projected on for the shares, and not for the counts.", "The d shell of Ca is wide enough to take in part of the neighbours' states, so its weight at the Fermi level can be too high.", "These states are calculated without spin–orbit coupling, which would split Pt 5d."], "structure": {"cell": {"a": 4.157, "b": 4.146, "c": 10.671}, "sites": [["Ca", "2a", 0, 0, 0], ["Pt", "2b", 0, 0.5, 0.2444], ["Zn", "2a", 0, 0, 0.383], ["Zn", "2b", 0, 0.5, 0.7507], ["Ge", "2a", 0, 0, 0.6149]], "relaxed_in": "r²SCAN", "starting_structure": "a calculated one from the Alexandria database"}, "values": {"filled_shells": {"Pt 5d": {"electrons_per_atom": 9.2, "centre_eV": -3.41, "lower_mark_eV": -5.3, "upper_mark_eV": -1.6}, "Zn 3d": {"electrons_per_atom": 10.0, "centre_eV": -7.53, "lower_mark_eV": -7.9, "upper_mark_eV": -7.0}, "Ge 4s": {"electrons_per_atom": 1.7, "centre_eV": -8.99, "lower_mark_eV": -10.6, "upper_mark_eV": -2.9}, "Ge 4p": {"electrons_per_atom": 3.8, "centre_eV": -3.18, "lower_mark_eV": -6.4, "upper_mark_eV": -0.5}}, "states_at_the_fermi_level_per_eV_per_atom": 0.43, "mean_states_per_eV_per_atom_in_ranges_from_the_fermi_level": {"−1.5 to 0 eV": 0.48, "−0.3 to 0 eV": 0.45, "0 to 0.3 eV": 0.42, "0 to 1.5 eV": 0.34}, "shares_at_the_fermi_level_percent": {"Ge 4p": 26, "Ca 3d": 22, "Pt 5d": 17, "Ge 4s": 2, "Zn 3d": 1, "the rest": 32}, "states_at_the_fermi_level_per_eV_per_atom_of_its_element": {"Ca 3d": 0.46, "Pt 5d": 0.37, "Zn 3d": 0.014, "Ge 4s": 0.043, "Ge 4p": 0.57}}, "ground_state": {"method": "r²SCAN", "program": "our DFT code", "energy_above_hull_meV_per_atom": 99, "magnetic_order": "none"}, "notes_on_the_results": {"notes": ["Within 1.5 eV of the Fermi level the density of states, per eV and atom and averaged over about 0.1 eV, is highest (0.67) at −1.30 eV. It stays above half of that from −1.63 to +0.83 eV, which reaches beyond those 1.5 eV. Within 1.5 eV of the Fermi level it is lowest (0.22) at the upper end of that range."]}, "run_times": {"this_property": ["Our DFT code, r²SCAN single point with density of states, 2 runs (5 atoms, 9×9×9 k-mesh, 17×17×17 k-mesh for the density of states): 15 to 30 s each on 16 vCPUs.", "Of these, the runs added for the analysis of the shells (methods run: r²SCAN) used 8.0 vCPU-minutes.", "Of these, the runs added for the analysis of the Fermi level (methods run: r²SCAN) used 4.0 vCPU-minutes.", "A calculation may also rest on runs that weren't added for it."]}}